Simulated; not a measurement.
{"formula": "Ca3Be6(B3O10)(BO3)2F", "space_group": "P6_3/m", "property": "orbital make-up of the electronic states", "method": {"name": "r²SCAN, with Löwdin's projections of the states", "program": "our DFT code", "known_error": "In our tests on 61 crystals, our DFT code and VASP agreed within 0.05 eV on a centre and 1 point on a share nine times in ten, but another choice of orbitals often changes a share by 10 to 60% of itself, and typically moves a centre by 0.1 eV, or by 0.3 for an early metal's d and 0.7 for a metal's p."}, "notes": ["Our DFT code projects the states on free atoms' orbitals, made orthogonal by Löwdin's method, and our own script averages over energy, so counts and shares are approximate.", "A shell's centre is the mean energy of the middle 80% of its filled states, over all its element's atoms, and its marks are the means around their 10% and 90% points. Its count includes its share of the bonds, so a formally empty shell has one too.", "What a shell has below the lowest energy that is counted, as in the 2s bands of N, O and F, is left out, so its count can be short.", "Energies are from the valence-band top, and states are counted down to −12 eV. A shell may have gaps between its marks, so its centre is a mean and needn't be a level. Weight in a distant band can pull a mark far out, and the centre too.", "The shares of the highest filled and the lowest empty state are means over any states that are degenerate with them. Those within 0.3 eV can differ, since a flatter band nearby can outweigh that state.", "The rest of the states lies in shells that aren't named, such as most elements' outer s, or in no orbital, as between the atoms. Most metals' empty p shells aren't projected on, so their neighbours' counts and shares take in part of that weight.", "The empty d shell of Ca is projected on for the shares, and not for the counts.", "The d shell of Ca is wide enough to take in part of the neighbours' states, so its weight in the filled states can be too high.", "The remaining notes are on the crystal's structure and ground state.", "The gap in r²SCAN is typically 20 to 30% too narrow, by our tests."], "structure": {"cell": {"a": 8.964, "c": 7.74}, "sites": [["Ca", "6h", 0.0476, 0.5106, 0.25], ["Be", "12i", 0.1438, 0.8207, 0.5714], ["B", "4f", "1/3", "2/3", 0.5551], ["B", "6h", 0.0883, 0.8914, 0.25], ["O", "2a", 0, 0, 0.25], ["O", "6h", 0.2886, 0.2336, 0.25], ["O", "12i", 0.0645, 0.2666, 0.0999], ["O", "12i", 0.1757, 0.6584, 0.5566], ["F", "2c", "1/3", "2/3", 0.25]], "relaxed_in": "r²SCAN", "starting_structure": "a measured one from the Crystallography Open Database"}, "values": {"filled_shells": {"B 2p": {"electrons_per_atom": 1.1, "centre_eV": -5.09, "lower_mark_eV": -6.9, "upper_mark_eV": -2.9}, "O 2p": {"electrons_per_atom": 5.0, "centre_eV": -3.12, "lower_mark_eV": -6.5, "upper_mark_eV": -0.9}, "F 2p": {"electrons_per_atom": 5.7, "centre_eV": -3.97, "lower_mark_eV": -5.0, "upper_mark_eV": -2.3}}, "shares_within_0.3_eV_of_the_valence_band_top_percent": {"O 2p": 96, "Ca 3d": 3, "the rest": 1}, "shares_within_0.3_eV_of_the_conduction_band_bottom_percent": {"Ca 3d": 50, "B 2p": 26, "O 2p": 10, "F 2p": 1, "the rest": 13}, "shares_of_the_highest_filled_state_percent": {"O 2p": 97, "Ca 3d": 2, "the rest": 1}, "shares_of_the_lowest_empty_state_percent": {"Ca 3d": 52, "B 2p": 25, "O 2p": 9, "F 2p": 1, "the rest": 13}}, "ground_state": {"method": "r²SCAN", "program": "our DFT code", "energy_above_hull_meV_per_atom": 0, "magnetic_order": "none"}, "run_times": {"this_property": ["Our DFT code, r²SCAN single point with density of states, 2 runs (62 atoms, 4×4×4 k-mesh, 7×7×7 k-mesh for the density of states): 58 to 64 s each on 16 vCPUs (AMD EPYC).", "Of these, the runs added for the analysis of the shells (methods run: r²SCAN) used 15 vCPU-minutes.", "Of these, the runs added for the analysis of the band edges (methods run: r²SCAN) used 17 vCPU-minutes.", "A calculation may also rest on runs that weren't added for it."]}}